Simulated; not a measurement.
{"property": "hyperfine couplings of a paramagnetic defect, as ESR and ENDOR would see them", "host": "rock-salt MgO", "formula": "MgO", "defect": "Au on a site of Mg", "symbol": "Au_Mg", "charge": 1, "spin_S": "1", "method": "Every coupling is calculated by DFT, and not measured, in the plane-wave PAW program VASP 6.6.1 (a patched build), with the tensors as in Szász, Hornos, Marsman and Gali (Phys. Rev. B 88, 075202). Each is under its method's name: the screened hybrid HSE06; DD-PBE0, an unscreened hybrid with a share of 1/ε∞ = 0.333 of exact exchange (with ε∞ from r²SCAN in our DFT code); the meta-GGA r²SCAN; or the GGA PBEsol. With less exact exchange a trapped carrier tends to spread further. The cell has 160 sites, on r²SCAN's lattice from our DFT code, with the Γ point alone, a cutoff of 405 eV and the PAW files Au, Mg_pv and O. The starting structure and the spin came from an earlier search over sites, shapes and spins, in r²SCAN and HSE06 in our DFT code. HSE06 relaxed it at that spin, aiming at forces under 0.05 eV/Å. Each method was then made self-consistent at that one structure and spin, from HSE06's orbitals. The contact term includes VASP's perturbative term for the core's polarisation at Au and O, which VASP finds with a GGA's potential in every method. It leaves out the frozen core's polarisation at Mg. No quadrupole coupling is given for Au, as the field gradient there depends too much on the PAW file or on spin–orbit coupling. No zero-field splitting is given, since this method can't give one for spins on heavier atoms or on separate anions. The calculation is scalar-relativistic, with no spin–orbit coupling, and so has no g shift and no orbital term. It has no vibrations either. Nuclear spins, moments and abundances are from EasySpin's table, after Stone (IAEA INDC(NDS)-0658 and 0650).", "lab_check": "For transition-metal guests' own nuclei, the method missed its check against 28 measured couplings: HSE06's median error in a coupling's size was 39%, with 8 within 30%. DD-PBE0's was 39%, r²SCAN's 51% and PBEsol's 48%. Even the 16 d³ and d⁵ ions of V to Fe, which have little orbital moment, were all too small in size in HSE06, by 30 to 57%. The 5 d⁷ and d⁸ ions of Co, Ni and Cu, whose orbital term is left out, were all too large, by 15 to 216%. For nuclei other than transition-metal guests' own, the method passed its check against 73 measured couplings of 45 centres: HSE06's median error in a coupling's size was 7%, with 65 within 30%. DD-PBE0's was 7%, r²SCAN's 10% and PBEsol's 19%. HSE06's median error in 16 measured quadrupole couplings' sizes was 8%, and 58 of 71 centres had the point group of their source's model. Signs weren't checked, and many of the measured values were read from abstracts or from others' tables. Another 8 measured centres have no finished calculation.", "known_error": "In tests in HSE06 on a few centres, the largest coupling of the atom with the most spin changed by up to 7% in a cell twice as large (5 centres, in SiC, AlN, Si₃N₄ and HfO₂), by up to 3% with a higher cutoff and finer grids (9 centres), and by under 1% when relaxed further (10). In the first two of those tests, weaker couplings changed by up to 11% and 6%. All of those were at the Γ point. For five more centres in smaller cells of InGaZnO₄, In₂O₃ and ZnO, three of them at a mean-value point, the higher cutoff and finer grids changed none by over 4%. In narrower gaps the spin reaches further, and the errors are larger: for Se⁺ in Si, in PBEsol, 512 sites on a mesh changed the nearest Si's coupling by about 20%, and a weaker one by over a factor of two. Each PAW file was tested on a few small radicals or free ions, against all-electron X2C in PySCF in the same functional, with the coupling's operator by our own code. Each isotope below has VASP's error in a for the worst test with s-like spin, and for the worst with pure p or d spin, whose a comes from polarisation alone, where there was such a test. Those errors are percentages of the all-electron HSE06 value, and a positive one lies on the side away from zero. With p or d spin, much of r²SCAN's and PBEsol's difference from HSE06 in a is this error in the core's treatment, so b and the atoms' spins compare the functionals more fairly. The field gradients weren't tested in that way. Quadrupole couplings of B, Zn, Ga, Ge and In may be somewhat off. Searching 47 defects again, with three times the random moves, found a state that was over 0.1 eV lower at 5 of their 154 stable charges (3%), all in oxides.", "definitions": "Couplings are for H = S·A·I, with the state's whole spin S, and include the sign of the isotope's magnetic moment. The isotropic part a is the contact term. The axial part b is half of the dipolar principal value of largest size, so an axial tensor has a + 2b along its axis and a − b across it. At g = 2, 28.0 MHz splits a line by 1 mT. Vzz is the electric field gradient's principal value of largest size, and η is |Vxx − Vyy|/|Vzz|. In the methods other than HSE06, b and Vzz are from the principal values whose axes lie nearest to HSE06's. An atom's spin is the net spin, in electrons, of all the space that is nearer to it than to any other atom, so a vacancy's is shared among its neighbours. The parts by angular momentum are those within its PAW sphere, which misses much of a diffuse orbital and can take in some of a neighbour's. Places are in Å from the defect's middle. They and the axes are in the Cartesian frame of the primitive cell below. A small v is a vacancy.", "notes": ["Another state, with S = 0, was relaxed too, and in HSE06 lies 0.14 eV above this one.", "Spin lies in the d shell of Au. Except in high-spin d⁵ and octahedral d³, the missing orbital term can change its couplings by up to a factor of three, or even their sign."], "structure_in_HSE06": {"in_words": "One Au lies on a 6-fold site of Mg, with 6 O at 2.17 Å.", "atoms_as_element_x_y_z_spin": ["Au 0.00 0.00 0.00 0.92", "O 0.00 0.00 -2.17 0.17", "O 2.17 0.00 0.00 0.17", "O -2.17 0.00 0.00 0.17", "O 0.00 2.17 0.00 0.17", "O 0.00 0.00 2.17 0.17", "O 0.00 -2.17 0.00 0.17"]}, "spin_on_all_atoms_by_element": {"HSE06": {"Au": 0.92, "Mg": 0.01, "O": 1.07}, "DD-PBE0": {"Au": 0.94, "Mg": 0.01, "O": 1.05}, "r²SCAN": {"Au": 0.89, "Mg": 0.02, "O": 1.09}, "PBEsol": {"Au": 0.85, "Mg": 0.03, "O": 1.11}}, "isotopes": {"¹⁹⁷Au": {"I": "3/2", "γ/2π_MHz/T": 0.741, "Q_barn": 0.547, "natural_abundance_percent": 100.0, "tests_on_radicals": {"with pure d spin": {"all_electron_a_in_HSE06_MHz": -179, "VASP's_error_percent": {"HSE06": -9, "PBEsol": 14}}, "with s-like spin": {"all_electron_a_in_HSE06_MHz": 2786, "VASP's_error_percent": {"HSE06": 5, "r²SCAN": 8, "PBEsol": 12}}, "VASP's_error_in_b_in_HSE06_percent": 25}}, "¹⁷O": {"I": "5/2", "γ/2π_MHz/T": -5.774, "Q_barn": -0.0256, "natural_abundance_percent": 0.038, "tests_on_radicals": {"with s-like spin": {"all_electron_a_in_HSE06_MHz": -275, "VASP's_error_percent": {"HSE06": 3, "r²SCAN": 15, "PBEsol": 6}}, "with pure p spin": {"all_electron_a_in_HSE06_MHz": -58.8, "VASP's_error_percent": {"HSE06": 5, "r²SCAN": 69, "PBEsol": 19}}, "VASP's_error_in_b_in_HSE06_percent": 2}}, "²⁵Mg": {"I": "5/2", "γ/2π_MHz/T": -2.608, "Q_barn": 0.199, "natural_abundance_percent": 10.0, "tests_on_radicals": {"with s-like spin": {"all_electron_a_in_HSE06_MHz": -177, "VASP's_error_percent": {"HSE06": 0, "r²SCAN": -6, "PBEsol": 0}}, "VASP's_error_in_b_in_HSE06_percent": 1}}}, "about_the_shells": "No symmetry was imposed on the runs. The approximate point group has those of the crystal's operations that keep the nearby atoms within 0.07 Å (0.2 Å in a flexible network, if its bonds match), and the main spins and their couplings within 15%, in HSE06 or on a mesh if one was run. Spins and tensors are averaged over it, since the supercell and its k-point often have less symmetry than the defect. Where they split like nuclei by more than that, the group found is too low. A shell is the nuclei of one element that lie about as far from the defect's middle and whose principal values match within about 5% of the largest, by symmetry or by chance. Its values are their mean, and its place, neighbours and axis are those of one of them. Only the defect's own atoms, those with the most spin and the most strongly coupled are given, and none that lies nearly as close to the defect's image in the next cell. The values are for one frozen structure, whose spin can be gathered on fewer atoms than ESR finds. A real centre that hops or tunnels between like distortions shows their average, and one on another of the host's sites may differ.", "approximate_point_group": "Oh", "shells": [{"nucleus": "¹⁹⁷Au", "count": 1, "role": "the defect's own and the one with the most spin in HSE06", "place_Å": "0.00 0.00 0.00", "neighbours": "6 O at 2.17 Å", "spin_on_each_atom": {"HSE06": 0.915, "DD-PBE0": 0.941, "r²SCAN": 0.889, "PBEsol": 0.85}, "spin_in_its_sphere_in_HSE06": {"s": -0.026, "p": -0.027, "d": 0.948}, "isotropic_a_MHz": {"HSE06": -157, "DD-PBE0": -173, "r²SCAN": -132, "PBEsol": -94.7}, "core's_part_of_a_in_HSE06_MHz": -85.8, "axial_b_MHz": {"HSE06": 0.0, "DD-PBE0": 0.0, "r²SCAN": 0.0, "PBEsol": 0.0}, "principal_values_in_HSE06_MHz": [-157, -157, -157]}, {"nucleus": "¹⁷O", "count": 6, "place_Å": "2.17 0.00 0.00", "from_the_nearest_atom_with_the_most_spin_Å": 2.17, "neighbours": "5 Mg at 2.09 to 2.14 Å and 1 Au at 2.17 Å", "spin_on_each_atom": {"HSE06": 0.17, "DD-PBE0": 0.168, "r²SCAN": 0.17, "PBEsol": 0.17}, "spin_in_its_sphere_in_HSE06": {"s": 0.009, "p": 0.149}, "isotropic_a_MHz": {"HSE06": -33.5, "DD-PBE0": -35.1, "r²SCAN": -37.7, "PBEsol": -29.9}, "core's_part_of_a_in_HSE06_MHz": 12.1, "axial_b_MHz": {"HSE06": -15.1, "DD-PBE0": -15.2, "r²SCAN": -14.9, "PBEsol": -14.2}, "principal_values_in_HSE06_MHz": [-63.8, -18.4, -18.4], "axis_of_b_in_HSE06": "1.00 0.00 0.00", "quadrupole_coupling_eQVzz/h_MHz": {"HSE06": -4.95, "DD-PBE0": -4.94, "r²SCAN": -4.85, "PBEsol": -4.81}, "η_in_HSE06": 0.0}, {"nucleus": "²⁵Mg", "count": 6, "place_Å": "4.26 0.00 0.00", "from_the_nearest_atom_with_the_most_spin_Å": 4.26, "neighbours": "6 O at 2.06 to 2.10 Å", "spin_on_each_atom": {"HSE06": 0.009, "DD-PBE0": 0.009, "r²SCAN": 0.01, "PBEsol": 0.01}, "spin_in_its_sphere_in_HSE06": {"s": 0.001, "p": 0.002, "d": 0.001}, "isotropic_a_MHz": {"HSE06": -1.48, "DD-PBE0": -1.41, "r²SCAN": -1.6, "PBEsol": -1.83}, "axial_b_MHz": {"HSE06": -0.29, "DD-PBE0": -0.28, "r²SCAN": -0.31, "PBEsol": -0.29}, "principal_values_in_HSE06_MHz": [-2.07, -1.19, -1.19], "axis_of_b_in_HSE06": "1.00 0.00 0.00", "quadrupole_coupling_eQVzz/h_MHz": {"HSE06": 0.32, "DD-PBE0": 0.31, "r²SCAN": 0.27, "PBEsol": 0.36}}, {"nucleus": "²⁵Mg", "count": 12, "place_Å": "2.14 0.00 -2.13", "from_the_nearest_atom_with_the_most_spin_Å": 3.02, "neighbours": "6 O at 2.07 to 2.14 Å", "spin_on_each_atom": {"HSE06": -0.003, "DD-PBE0": -0.004, "r²SCAN": -0.003, "PBEsol": -0.002}, "spin_in_its_sphere_in_HSE06": {"p": -0.001}, "isotropic_a_MHz": {"HSE06": 0.47, "DD-PBE0": 0.48, "r²SCAN": 0.47, "PBEsol": 0.48}, "axial_b_MHz": {"HSE06": -0.09, "DD-PBE0": -0.09, "r²SCAN": -0.09, "PBEsol": -0.09}, "principal_values_in_HSE06_MHz": [0.6, 0.53, 0.29], "axis_of_b_in_HSE06": "0.71 0.00 -0.71", "quadrupole_coupling_eQVzz/h_MHz": {"HSE06": 1.72, "DD-PBE0": 1.74, "r²SCAN": 1.77, "PBEsol": 1.6}, "η_in_HSE06": 0.85}], "agreement_between_methods": {"about": "Each is against HSE06. The overlap is 1 − Σ|s − s′|/Σ(|s| + |s′|) over all atoms, and is 1 where their spins are the same. The counts and the mean are over the shells above that have a principal value of 5 MHz or more in HSE06, and the mean is of the changes' sizes, in the principal value whose axis lies nearest to that of HSE06's largest.", "DD-PBE0": {"overlap_of_the_atoms'_spins": 0.99, "shells_with_the_same_sign_of_a": "2 of 2", "same_strongest_shell": true, "mean_change_in_the_largest_principal_value_percent": 7}, "r²SCAN": {"overlap_of_the_atoms'_spins": 0.99, "shells_with_the_same_sign_of_a": "2 of 2", "same_strongest_shell": true, "mean_change_in_the_largest_principal_value_percent": 11}, "PBEsol": {"overlap_of_the_atoms'_spins": 0.97, "shells_with_the_same_sign_of_a": "2 of 2", "same_strongest_shell": true, "mean_change_in_the_largest_principal_value_percent": 24}}, "host_crystal": {"space_group": "Fm-3m", "primitive_cell_Å": ["2.1019 -2.1019 0.0000", "-2.1019 0.0000 -2.1019", "2.1019 2.1019 0.0000"], "supercell_matrix": [[1, 4, 5], [-1, -2, 3], [3, -2, -1]], "nearest_image_Å": 12.6}, "run_times": ["a rough start in PBEsol or PBEsol+U, an HSE06 relaxation, and the couplings in HSE06 and then in the three other methods, in VASP (160 atoms): 2,740 s on 16 vCPUs (Intel Xeon).", "a rough start in PBEsol or PBEsol+U and an HSE06 relaxation of the other state, in VASP (160 atoms): 2,716 s on 16 vCPUs (AMD EPYC)."]}